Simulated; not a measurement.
{"formula": "Ca2Au2In", "space_group": "P4/mbm", "property": "relaxed structure and formation energy", "method": {"name": "r²SCAN", "program": "dft", "known_error": "On alloys and other crystals with few anions or none in our tests, it missed measured formation enthalpies by 0.05 eV per atom and volumes by 1.5% on average. Its competing phases and elements may have used any of our builds. Put on one zero, their energies agreed within 0.13 meV per atom in nine of ten, but about one magnetic run in fifty ended in another state."}, "notes": ["A learned potential took the relaxation's first steps, and DFT finished it. No distortion of lower symmetry was looked for, except any that an order of spins or orbitals brings, so the crystal may be unstable against one.", "The values with spin–orbit coupling rest on a further run, with no atom moved. All the others leave it out.", "The hull is built from a list of measured and predicted phases of these elements, in the same method. Most of those were relaxed by a learned potential and then loosely by DFT, which in a few left the potential's cell as it was.", "In our tests the cohesive energies of 22 transition metals missed by 0.4 eV per atom on average, and a compound carries its elements' errors in proportion.", "The states at the Fermi level are averaged over about 0.1 eV.", "The formation energy is relative to fcc Ca, fcc Au and tetragonal In.", "Our list of phases has no other structure of this formula, so none was compared."], "structure": {"cell": {"a": 7.84, "c": 3.958}, "sites": [["Ca", "4g", 0.1723, 0.6723, 0], ["Au", "4h", 0.3713, 0.8713, 0.5], ["In", "2b", 0, 0, 0.5]], "relaxed_in": "r²SCAN", "before_relaxation": {"source": "a calculated one from the Alexandria database", "space_group": "P4/mbm", "cell": {"a": 7.934, "c": 3.97}, "sites": [["Ca", "4g", 0.1713, 0.6713, 0], ["Au", "4h", 0.3705, 0.8705, 0.5], ["In", "2b", 0, 0, 0.5]]}}, "values": {"formation_energy_eV_per_atom": -0.773, "energy_above_hull_meV_per_atom": 31, "cohesive_energy_eV_per_atom": 3.46, "band_gap_eV": 0.0, "states_at_fermi_level_per_eV_per_atom": 0.54, "unenhanced_sommerfeld_coefficient_mJ_per_K2_per_mol_of_atoms": 1.28, "density_g_per_cm3": 8.04, "volume_Å3_per_atom": 24.33, "magnetic_order": "none", "formation_energy_with_spin_orbit_eV_per_atom": -0.778, "band_gap_with_spin_orbit_eV": 0.0, "states_at_fermi_level_with_spin_orbit_per_eV_per_atom": 0.54, "dimensions_of_bonding": 3, "is_polar": false, "nearest_neighbours_Å": {"Au–Au": 2.85, "Ca–Au": 2.96, "Au–In": 3.08}, "neighbours": {"Ca": "6 Au (2 at 2.96 and 4 at 3.10 Å) and 4 In at 3.51 Å", "Au": "1 Au at 2.85 Å, 6 Ca (2 at 2.96 and 4 at 3.10 Å) and 2 In at 3.08 Å", "In": "4 Au at 3.08 Å and 8 Ca at 3.51 Å"}, "shortest_distances_of_other_pairs_Å": {"Ca–Ca": 3.82, "In–In": 3.96}, "lowest_mixture_of_other_formulas": [{"formula": "Ca3Au3In", "space_group": "Pnma", "share_of_atoms": 0.7, "formation_energy_eV_per_atom": -0.821, "structure_is_from": "the Materials Project"}, {"formula": "CaAuIn", "space_group": "Pnma", "share_of_atoms": 0.3, "formation_energy_eV_per_atom": -0.765, "structure_is_from": "the Materials Project"}], "energy_above_that_mixture_meV_per_atom": 31}, "notes_on_the_results": {"notes": ["The relaxed crystal is itself among the listed phases, one from Alexandria.", "No lower state came from starting with parallel spins."]}, "run_times": {"relaxation_and_ground_state": ["The learned potential PET-MAD, first guess at the structure, which DFT may not use (10 atoms): 10 s on 4 vCPUs (Intel Xeon).", "r²SCAN single point, 5 runs (10 atoms): from 9 s (160 k-points, light settings) to 25 s (32 k-points, spin-polarised) on 4 vCPUs, summing to 90 s.", "r²SCAN relaxation, 2 runs (10 atoms, 5 steps): 8 s (160 k-points) and 12 s (400 k-points) on 16 vCPUs (AMD EPYC).", "r²SCAN single point with band energies (10 atoms, 180 k-points, bands at 109 k-points): 8 s on 16 vCPUs (AMD EPYC).", "r²SCAN single point with density of states (10 atoms, 108 k-points, 864-point k-mesh for the density of states): 49 s on 4 vCPUs (Intel Xeon).", "r²SCAN+SOC single point with density of states (10 atoms, 108 k-points, 864-point k-mesh for the density of states): 29 s on 16 vCPUs (AMD EPYC).", "Together these used 25 vCPU-minutes."]}}